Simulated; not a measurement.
{"property": "capture of carriers at a defect's level", "host": "monoclinic HfO₂", "formula": "HfO2", "space_group": "P2_1/c", "defect": "Ba on a site of Hf next to an interstitial Cu", "symbol": "Ba_Hf–Cu_i", "level": "(-2/-3)", "series": ["Capture at the levels of Ba_Hf–Cu_i in monoclinic HfO₂", "Capture at the (-2/-3) level of Ba_Hf in monoclinic HfO₂, alone and with a neighbouring defect", "Capture at the (-2/-3) level of Cu_i in monoclinic HfO₂, alone and with a neighbouring defect"], "method": "Every value is calculated by DFT, and not measured, in our plane-wave PAW DFT code. Each is under its method's name: the screened hybrid HSE06; DD-r²SCAN, which is r²SCAN with a share of 1/ε∞ = 0.22 of unscreened exact exchange; the middle-range hybrid HISS; or plain r²SCAN, whose gap is too narrow. The cell has 144 sites, on r²SCAN's lattice, with one mean-value k-point and smooth cutoffs centred on 510 eV (HSE06 and HISS) and 540 eV (DD-r²SCAN and r²SCAN). Each charge's start came from a search of many sites, shapes and spins in r²SCAN and HSE06, on an earlier build. HSE06 relaxed those starts. To find two states that a downhill path joins, one charge's structure is then given the other charge and relaxed. Each method relaxed both states at those spins, and followed each along the line through the minima, with closed shells kept unpolarised. Lower electronic states were searched for at both minima's structures, and not at the other points. The points take a looser SCF tolerance than the default, which moved a test's energy by under 0.2 meV. Where the carrier leaves its orbital on the defect, the difference of the two curves is extended as a straight line. Levels have Kumagai and Oba's correction (Phys. Rev. B 89, 195205), and count from that method's own band edges. The ions beyond the cell are added, as a second vibration that a point charge displaces, to the relaxation energies, Huang–Rhys factors, light, barriers and cross-sections. Cross-sections follow Alkauskas, Yan and Van de Walle (Phys. Rev. B 90, 075202), on each method's anharmonic curves. All take HSE06's electron–phonon coupling with the bands within 26 meV of the edge, uncorrected for the cell's charge, and a point charge's Sommerfeld factor at HSE06's harmonic mean mass. That analysis is by our own code. There is no spin–orbit coupling, dispersion term, vibrational entropy or narrowing of the gap by vibrations.", "lab_check": {"result": "This kind missed most of the marks that were set before it was compared with measurements. Only its levels passed. The figures are HSE06's, mostly for Si, Ge and GaN, and no gate oxide or silicon nitride was checked.", "levels": "Passed in HSE06 and DD-r²SCAN, and missed in the other two. 55 of 57 were found, and missed by 0.13 eV on average (10% of the gap), and by up to 0.67. DD-r²SCAN's missed by 0.13, HISS's by 0.18 and r²SCAN's by 0.28. Differences within a host missed by 0.14 eV, which is 90% of their mean size, though those over 0.2 eV had the right sign in 93% of pairs. The only three in oxides (Ga₂O₃ and ZnO) were all about 0.4 eV too shallow (34 to 71% of their depth). HSE06's gaps of GaN and AlN are 8% too narrow, and the other hybrids' 5 to 16% too wide. Oxides' gaps may be further off.", "relaxation_energies": "Missed. 20 were too large by 0.17 eV on average (53% of the measured mean), as an offset and not a factor, and the other hybrids' were larger still. In GaN about 0.07 eV of that comes from how the measured ones are defined. Changes within a host were good to 28%, and those over 0.1 eV had the right sign in 96% of pairs. Ten phonon energies were 37% too low, largely as they leave out the ions beyond the cell.", "light": "Missed. All 16 energies were too low, by 0.45 eV on average (17%; DD-r²SCAN's missed by 12% and HISS's by 11%) and by up to 1.3 in ZnO, though changes over 0.2 eV within a host all had the right sign. Ten widths in GaN were within 11% on average, but their order was unreliable.", "cross_sections": "Missed badly. 30 of 44 got a value. The 16 that release under three times their relaxation energy were off by a median factor of 10, and by up to 10⁵. The other 14 were off by a median factor of about 6,000, and by up to 10¹⁰ or more, nearly all too low, as were all 7 at attractive centres.", "barriers": "Missed. The cross-sections' own had a value for only 11, which missed by 0.02 eV on average, or as much as their size. Of the 16 classical barriers on the curves, 8 were under 0.1 eV, and the rest were 0.12 to 2.3 eV. So a high barrier or a small cross-section here doesn't show that the real capture is slow."}, "known_error": "A random sample, of 69 levels of 25 defects, was repeated in HSE06 in a cell about twice as large, at one k-point. In gaps over 2 eV the levels moved by 0.3% of the gap on average, the relaxation energies by 1.5% of their mean and the barriers by 5% of theirs. In narrower gaps those were 1.3%, 7% and 27%, the last mostly in a few cases. Cross-sections typically moved under twofold, but at worst by over 10⁵ (in Ge). By the later, fuller set of those repeats, about one in nine distances between the minima, and one in seven Huang–Rhys factors, moved by 10% or more. Searching 26 crossings in all coordinates changed their barriers by about 20% of their mean, and lowered 5 by over 0.1 eV. In a small cell, VASP's HSE06 repeated 172 sums of the two relaxation energies to 0.3% of their mean in the wider gaps, and to 0.5% in the narrower. In one more it ended in another electronic state, and was 55% higher. A barrier that rests on an extended curve is rough. Searching 61 defects again, with three times the random moves, found a lower state at 7 of their 183 stable charges (4%).", "definitions": "Q is the mass-weighted distance along the straight line from the higher charge's minimum (x = 0) to the lower's (x = 1). A charge's relaxation energy is its energy at the other's structure above its own minimum. Its phonon energy is from the cell's curvature along Q about that minimum, and its Huang–Rhys factor counts the phonons in its relaxation. A barrier on the curves is the least classical energy at which the two states meet, with the carrier at its band's edge. Tunnelling or a crossing off the line can make a real activation energy far lower, and a repulsive centre's field adds to it. Marcus's is (released − λ)²/4λ, for the mean relaxation energy λ, where the two are within twofold. A capture is inverted if it releases more than the final charge's relaxation energy. Light's energies are vertical ones, between the level and that band's edge. They're given where they lie in the gap and both charges keep the carrier on the defect, and don't show that it glows. A width is at half height, for a Gaussian. It takes one vibration along the line for all those in the cell, and so is narrower than they would give wherever soft and stiff ones both take part. A cross-section is for direct capture by many phonons alone, into one final structure, and is the coefficient over √(3kT/m), with the density-of-states mass. It leaves out capture through excited or hydrogen-like states, other vibrations, Auger capture and light, so a real one can be far larger. The carrier is taken to be in its band, though many oxides trap holes by themselves. A host's atom between the sites, with an empty site beside it, has sometimes just swung aside by about 1 Å, with its bonds whole. A small v is a vacancy.", "notes_with_values_in_HSE06_unless_they_name_another_method": ["In this host HSE06 traps a hole with no defect, about 0.11 eV from its band's edge. So a defect binds one only by as much as its level is deeper than that.", "Some of these results are doubtful; see the notes after them."], "band_gap_eV": {"HSE06": 5.72, "DD-r²SCAN": 6.58, "HISS": 6.58, "r²SCAN": 4.59}, "level_above_valence_band_eV": {"HSE06": 4.96, "DD-r²SCAN": 5.49, "HISS": 5.71, "r²SCAN": 4.12}, "distance_between_the_minima_u½Å": {"HSE06": 2.78, "DD-r²SCAN": 2.8, "HISS": 2.78, "r²SCAN": 2.91}, "longest_move_of_an_atom_Å": {"HSE06": 0.16, "DD-r²SCAN": 0.17, "HISS": 0.16, "r²SCAN": 0.17}, "part_of_each_relaxation_energy_from_ions_beyond_the_cell_eV": 0.28, "states": [{"charge": -2, "net_spin_μB": 1, "structure_in_HSE06": "One Ba lies on a 7-fold site of Hf, with 7 O at 2.35 to 2.60 Å and 1 Cu at 3.03 Å. One Cu lies between the sites, with 3 O at 1.93 to 2.23 Å and 4 Hf at 2.61 to 2.75 Å. Those two atoms are 3.03 Å apart.", "relaxation_energy_eV": {"HSE06": 1.0, "DD-r²SCAN": 1.04, "HISS": 1.07, "r²SCAN": 0.96}, "phonon_energy_meV": {"HSE06": 27, "DD-r²SCAN": 28, "HISS": 29, "r²SCAN": 25}, "Huang_Rhys_factor": {"HSE06": 30.0, "DD-r²SCAN": 30.0, "HISS": 31.0, "r²SCAN": 31.0}}, {"charge": -3, "net_spin_μB": 0, "structure_in_HSE06": "One Ba lies on a 7-fold site of Hf, with 7 O at 2.36 to 2.60 Å and 1 Cu at 2.94 Å. One Cu lies between the sites, with 3 O at 1.94 to 2.47 Å and 4 Hf at 2.58 to 2.78 Å. Those two atoms are 2.94 Å apart.", "relaxation_energy_eV": {"HSE06": 0.97, "DD-r²SCAN": 1.01, "HISS": 1.05, "r²SCAN": 0.89}, "phonon_energy_meV": {"HSE06": 29, "DD-r²SCAN": 29, "HISS": 30, "r²SCAN": 27}, "Huang_Rhys_factor": {"HSE06": 27.0, "DD-r²SCAN": 28.0, "HISS": 29.0, "r²SCAN": 26.0}}], "electron_capture": {"reaction": "Ba_Hf–Cu_i(-2) + e⁻ → Ba_Hf–Cu_i(-3)", "centre": "repulsive", "energy_released_eV": {"HSE06": 0.76, "DD-r²SCAN": 1.09, "HISS": 0.87, "r²SCAN": 0.47}, "barrier_on_the_curves_eV": {"HSE06": 0.01, "DD-r²SCAN": 0.0, "HISS": 0.01, "r²SCAN": 0.06}, "Marcus's_barrier_eV": {"HSE06": 0.01, "DD-r²SCAN": 0.0, "HISS": 0.01, "r²SCAN": 0.06}, "emitted_light_eV": {"DD-r²SCAN": 0.08}, "absorbed_light_that_frees_the_carrier_eV": {"HSE06": 1.76, "DD-r²SCAN": 2.13, "HISS": 1.94, "r²SCAN": 1.43}, "direct_multiphonon_cross_section_at_300_K_cm²": {"HSE06": 3.6e-18, "DD-r²SCAN": 6.3e-18, "HISS": 4.2e-18, "r²SCAN": 7.3e-19}, "its_range_among_the_hybrids_in_decades": 0.2, "in_HSE06": {"coupling_eV_per_u½Å": 0.042, "coupling_taken_at": "Ba_Hf–Cu_i(-3)", "Sommerfeld_factor_at_300_K": 0.00016, "coefficient_at_300_K_cm³_per_s": 3.4e-11, "cross_section_cm²": {"150 K": 2.8e-19, "450 K": 1.1e-17}, "its_activation_energy_near_300_K_eV": 0.08}}, "hole_capture": {"reaction": "Ba_Hf–Cu_i(-3) + h⁺ → Ba_Hf–Cu_i(-2)", "centre": "attractive", "energy_released_eV": {"HSE06": 4.96, "DD-r²SCAN": 5.49, "HISS": 5.71, "r²SCAN": 4.12}, "barrier_on_the_curves_eV": {"HSE06": "over 2.5", "DD-r²SCAN": "over 2.5", "HISS": "over 2.5", "r²SCAN": "over 2.5"}, "Marcus's_barrier_eV": {"HSE06": "over 2.5", "DD-r²SCAN": "over 2.5", "HISS": "over 2.5", "r²SCAN": "over 2.5"}, "emitted_light_eV": {"HSE06": 3.96, "DD-r²SCAN": 4.45, "HISS": 4.64, "r²SCAN": 3.16}, "its_width_at_0_K_eV": {"HSE06": 0.49, "DD-r²SCAN": 0.5, "HISS": 0.51, "r²SCAN": 0.48}, "absorbed_light_that_frees_the_carrier_eV": {"DD-r²SCAN": 6.5}, "doubts_on_the_cross_section": "In HSE06 the capture releases over three times its relaxation energy, where one vibration gives far too little, and other routes usually take over. The coupling along the line is very weak, as it is where symmetry forbids it, so other vibrations, or a band just past the edge, may carry the capture. An attractive centre often captures much faster through its hydrogen-like states.", "direct_multiphonon_cross_section_at_300_K_cm²": {"HSE06": "under 1e-24", "DD-r²SCAN": "under 1e-24", "HISS": "under 1e-24", "r²SCAN": "under 1e-24"}, "in_HSE06": {"coupling_eV_per_u½Å": 0.0004, "coupling_taken_at": "Ba_Hf–Cu_i(-2)", "Sommerfeld_factor_at_300_K": 45.0}}, "agreement_between_methods": {"the_level_lies": {"in the gap's upper half": "HSE06, DD-r²SCAN, HISS and r²SCAN"}, "the_lower_barrier_on_the_curves_is": {"the electron's": "HSE06, DD-r²SCAN, HISS and r²SCAN"}, "the_electron's_capture_is": {"not inverted": "HSE06, HISS and r²SCAN", "inverted": "DD-r²SCAN"}, "the_hole's_capture_is": {"inverted": "HSE06, DD-r²SCAN, HISS and r²SCAN"}, "range_of_λ_among_the_hybrids_as_percent_of_its_mean": 7}, "atoms_in_HSE06": {"orbital_that_takes_the_carrier": "By Löwdin's projections at x = 0.5 and one k-point, which can make like atoms differ, it has 19% on Cu1 (mostly s), 15% on Hf1 (mostly d), 15% on Hf3 (mostly d), 12% on Hf4 (mostly d) and 6% on O1 (mostly p), and 3% on the half of the atoms that is furthest from the defect.", "bonds_and_near_distances_that_change_most_Å_from_-2_to_-3": ["O3–Cu1 2.235 → 2.472", "Hf3–Cu1 2.684 → 2.585", "Hf5–O3 2.079 → 2.005", "Hf2–Cu1 2.673 → 2.610", "Hf1–O10 2.138 → 2.199", "O11–Hf1 2.170 → 2.227"], "columns": "atom | place at x = 0, in Å from the defect's middle | move to x = 1, in Å | moments at x = 0 and 1, in μB | Bader charges likewise", "nearest_atoms": ["Ba1 | -0.03 -0.17 -1.51 | -0.01 0.00 0.04 | 0.01 0.00 | 1.53 1.52", "Cu1 | 0.03 0.17 1.51 | 0.07 -0.06 -0.05 | 0.22 0.00 | 0.28 -0.10", "O1 | 0.99 -1.23 0.59 | 0.11 -0.10 -0.07 | 0.08 0.00 | -1.30 -1.31", "O2 | 1.23 1.69 1.36 | 0.01 -0.03 -0.03 | 0.00 0.00 | -1.36 -1.36", "O3 | -1.69 1.23 2.47 | -0.10 0.08 0.04 | 0.08 0.00 | -1.39 -1.40", "O4 | 2.12 0.69 -1.14 | 0.04 -0.05 -0.05 | 0.00 0.00 | -1.35 -1.35", "O5 | 1.08 -2.15 -2.20 | 0.00 0.02 -0.01 | 0.00 0.00 | -1.33 -1.32", "O6 | -0.97 1.37 -3.08 | 0.00 -0.01 0.01 | 0.00 0.00 | -1.39 -1.39", "O7 | -1.40 1.46 -0.12 | -0.04 0.04 -0.03 | 0.02 0.00 | -1.39 -1.39", "O8 | -1.35 -1.48 -3.23 | 0.00 0.01 0.01 | 0.00 0.00 | -1.40 -1.40", "O9 | -1.85 -1.57 -0.29 | -0.03 -0.02 -0.01 | 0.02 0.00 | -1.40 -1.40", "Hf1 | -1.04 -0.34 3.83 | 0.00 0.04 -0.09 | 0.13 0.00 | 2.64 2.59", "Hf2 | 2.58 0.08 0.73 | 0.01 -0.04 -0.02 | 0.01 0.00 | 2.70 2.67", "Hf3 | -0.57 -2.44 1.25 | 0.01 0.05 0.01 | 0.13 0.00 | 2.65 2.57", "Hf4 | -2.75 0.08 0.80 | 0.06 0.01 0.03 | 0.10 0.00 | 2.70 2.65", "Hf5 | -3.23 2.28 3.40 | -0.04 0.02 0.03 | 0.02 0.00 | 2.75 2.74", "O10 | -0.25 -0.94 5.73 | 0.00 0.01 -0.03 | 0.00 0.00 | -1.36 -1.36", "O11 | -2.58 -1.47 4.86 | 0.00 0.01 0.00 | 0.00 0.00 | -1.41 -1.41"]}, "curves_in_HSE06": {"columns": "x | Q in u½Å | the cell's energy in eV above its own minimum, of Ba_Hf–Cu_i(-2) | of Ba_Hf–Cu_i(-3). Brackets mark a point that the curve leaves out, as one charge's electrons are changing their state there or before it, and a dash one that wasn't obtained.", "points": ["-2.76 | -7.68 | (3.928) | –", "-1.69 | -4.71 | (1.091) | –", "-0.96 | -2.68 | 0.549 | (1.814)", "-0.45 | -1.24 | 0.131 | (1.282)", "0.00 | 0.00 | 0.000 | 0.687", "0.25 | 0.69 | 0.044 | 0.402", "0.50 | 1.39 | 0.177 | 0.184", "0.75 | 2.08 | 0.402 | 0.047", "1.00 | 2.78 | 0.721 | 0.000", "1.43 | 3.98 | 1.497 | 0.148", "1.87 | 5.20 | 2.570 | 0.607", "2.31 | 6.43 | 3.962 | 1.404", "2.78 | 7.72 | 5.738 | 2.603"]}, "host_crystal": {"primitive_cell_Å": ["5.1136 0.0000 -0.0068", "0.0000 5.1816 0.0000", "-0.8647 0.0000 5.2237"], "supercell_matrix": [[-1, 2, -1], [1, 2, 1], [2, -1, -1]], "nearest_image_Å": 12.4, "means_over_directions_in_r²SCAN": {"optical_permittivity": 4.55, "static_permittivity": 17.6, "mean_longitudinal_optical_phonon_meV": 83}, "masses_of_one_band_and_valley_in_HSE06": {"electron": {"density_of_states": 1.6, "harmonic_mean": 1.3}, "hole": {"density_of_states": 3.1, "harmonic_mean": 2.7}}}, "notes_on_the_results": {"notes_with_values_in_HSE06_unless_they_name_another_method": ["Ba_Hf–Cu_i(-2) is never the lowest charge (a negative U), by at least 0.22 eV: -1 and -3 are equal at 5.19 eV from the valence band's edge."]}, "run_times": ["HSE06 relaxation and search for lower electronic states in our DFT code, 3 runs (145 atoms): 34 to 44 s each on one H100.", "HSE06 in our DFT code: both charges' relaxations, the points of both curves, and the searches for lower electronic states (145 atoms): 239 s on one H100.", "HSE06 relaxation of the perfect supercell, and band edges in the primitive cell, in our DFT code (144 atoms): 19 s on one H200.", "HSE06 electron–phonon couplings with the band edges in our DFT code (145 atoms): 175 s on one H100.", "DD-r²SCAN in our DFT code: both charges' relaxations, the points of both curves, and the searches for lower electronic states (145 atoms): 373 s on one H100.", "DD-r²SCAN relaxation of the perfect supercell, and band edges in the primitive cell, in our DFT code (144 atoms): 17 s on one H200.", "HISS in our DFT code: both charges' relaxations, the points of both curves, and the searches for lower electronic states (145 atoms): 294 s on one H100.", "HISS relaxation of the perfect supercell, and band edges in the primitive cell, in our DFT code (144 atoms): 49 s on one H200.", "r²SCAN in our DFT code: both charges' relaxations, the points of both curves, and the searches for lower electronic states (145 atoms): 1,536 s on 32 vCPUs (Intel Xeon 6975P-C).", "r²SCAN relaxation of the perfect supercell, and band edges in the primitive cell, in our DFT code (144 atoms): 20 s on 32 vCPUs (AMD EPYC)."]}